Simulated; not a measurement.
{"formula": "K3Na(SO4)2", "space_group": "P-3m1", "property": "lattice thermal conductivity", "of": {"temperature_K": 600}, "method": {"name": "the phonons' Boltzmann equation with three-phonon, four-phonon and isotope scattering, and wave-like tunnelling between branches, on forces from r²SCAN", "program": "The DFT code, phono3py 4.13 and FourPhonon 1.3, with our own scripts for the force constants", "known_error": "In our tests near 300 K, some in PBEsol, crystals that were too anharmonic for this method or had imaginary modes came out at 0.3 to 4 times the measured value."}, "notes": ["An element's sites are numbered in the order in which the structure lists them.", "Wavevectors q are in the reciprocal axes of the conventional cell.", "The remaining notes are on the crystal's structure and ground state.", "The gap in r²SCAN is typically 20 to 30% too narrow, by our tests."], "caution": "Some of these results are doubtful; see the notes after them.", "values": {"conductivity_W_per_m_K": null}, "structure": {"cell": {"a": 5.661, "c": 7.289}, "sites": [["K", "1a", 0, 0, 0], ["K", "2d", "1/3", "2/3", 0.3257], ["Na", "1b", 0, 0, 0.5], ["S", "2d", "1/3", "2/3", 0.7682], ["O", "2d", "1/3", "2/3", 0.9689], ["O", "6i", 0.191, 0.809, 0.6961]], "relaxed_in": "r²SCAN", "starting_structure": "a measured one from the Crystallography Open Database"}, "ground_state": {"method": "r²SCAN", "program": "dft", "energy_above_hull_meV_per_atom": 0, "magnetic_order": "none"}, "notes_on_the_results": {"notes": ["The conductivity isn't settled, since at 600 K the calculated widths of its phonons are on average 45.3% of their frequencies, counting none as over 100%, and we trust this perturbation theory only up to 8%. Without four-phonon scattering, whose calculated rates are unsure once they are so high, the mean width would be 8.9%. The fitted force constants give no imaginary phonon.", "The solution itself came to 0.98 W/(m K), as a mean over directions. That and the figures below may be far off, and count as no values. In our tests, crystals that were too anharmonic mostly came out at 0.4 to 0.9 times their measured conductivities, but CuI at 4 times. The force constants were fitted to the forces in 86 randomly displaced supercells, with Born charges found by perturbation theory with r²SCAN.", "By direction, the solution came to 0.90 W/(m K) in the plane of a and b, and 1.14 along c.", "The heat capacity is 2.53 MJ/(m³ K). In displacements as large as classical thermal motion's, the cubic forces are 20% of the harmonic ones. The strongest bonds set that figure, which says little of a loosely held atom. Over all the modes, most of which carry little heat, the phonons' widths are on average 45.3% of their frequencies, and would be 8.9% without four-phonon scattering. Four-phonon collisions make 70% of the scattering of those that carry the heat.", "Half of the heat is carried by phonons below 99 cm⁻¹, and nine tenths below 605, in a spectrum that reaches 1243 and whose widest gap runs from 621 to 984. Half is carried by free paths of over 0.19 nm, in modes that hold 5.0% of the heat capacity. Half is carried by phonons that are faster than 1.9 km/s, and half by those that live longer than 0.14 ps. These medians follow whichever modes still carry the heat, so more scattering can raise them.", "By frequency, in steps of 200 cm⁻¹ from zero, the shares of the heat are 76, 10, 2, 6, 0 and 5%, with 1% above 1200. By branch, counted from the lowest at each wavevector, the first 6 carry 8, 21, 6, 6, 6 and 4%, and the other 36 together 50%.", "These are the 8 modes with the largest shares of the heat on this mesh of 567 wavevectors, each with its number of equivalent wavevectors, its frequency, speed and lifetime, and their joint share: branch 2 at q = (1/9, 0, 0), ×6, 22 cm⁻¹, 2.8 km/s, 1.5 ps, 8.6%; branch 2 at q = (1/9, 0, 1/7), ×6, 33 cm⁻¹, 3.2 km/s, 0.58 ps, 3.6%; branch 2 at q = (0, 1/9, 1/7), ×6, 33 cm⁻¹, 3.2 km/s, 0.49 ps, 3.0%; branch 1 at q = (1/9, 0, 0), ×6, 20 cm⁻¹, 2.6 km/s, 0.47 ps, 2.3%; branch 2 at q = (1/9, 1/9, 0), ×6, 39 cm⁻¹, 2.8 km/s, 0.53 ps, 2.2%; branch 3 at q = (1/9, 0, 0), ×6, 38 cm⁻¹, 4.8 km/s, 0.13 ps, 2.1%; branch 1 at q = (0, 1/9, 1/7), ×6, 26 cm⁻¹, 2.6 km/s, 0.40 ps, 1.6%; branch 5 at q = (1/9, 0, 2/7), ×6, 74 cm⁻¹, 4.4 km/s, 0.11 ps, 1.0%. The modes nearest Γ also stand for the longer waves that the mesh misses, so their shares, and those of the lowest frequencies, depend on the mesh. The four-phonon rates are sampled at random, so the lifetime and share of a mode that is scattered mostly that way can be far off.", "It would be 39% higher without four-phonon scattering, the same with one isotope of each element, and the same by relaxation times. Tunnelling between modes gives 94% of it, or 0.92 W/(m K), which is left out of the shares of the heat above. In grains of 100 nm, whose walls scatter every phonon, it is 0.98 W/(m K), or 100% as much. That includes 0.92 W/(m K) of tunnelling, which was calculated again with the walls' scattering added to the modes' widths. Of the heat in those grains, tunnelling aside, half is carried below 99 cm⁻¹ and nine tenths below 605, and the lowest three branches carry 34%. With tunnelling, the conductivity within such a grain is 0.90 W/(m K) along a, 0.90 along b and 1.14 along c. Tunnelling isn't calculated again for the mean values without four-phonon scattering and with one isotope of each element, but is held at 0.92 W/(m K).", "By the fitted force constants, the lowest optical mode at Γ is 53 cm⁻¹, moving the atoms mostly perpendicular to c, with 49% of its kinetic energy on O (30% on O1 and 19% on O2) and 48% on K (48% on K1); and the lowest mode of the waves that double the cell, at A, is 7 cm⁻¹, with 55% of its kinetic energy on O (38% on O2 and 17% on O1) and 44% on K (40% on K1). Under 40 cm⁻¹ the fit can be off by tens of cm⁻¹, and can hide a weak instability. A mode can be low because its atoms are heavy, so these shares needn't show which atom is held most loosely.", "At 600 K its phonons are strongly damped. Heat then also shifts their frequencies, which is left out, and can change the value by a third or more. The widths and the four-phonon share may be too high, and the conductivity too low, since the crystal has stiff bonds, with phonons up to 1243 cm⁻¹, and where such bonds swing, as in a molecular ion, this method can overstate four-phonon scattering.", "In its harmonic spectrum, by frozen waves, a mode at Γ or on the zone's boundary is too soft, beside the calculation's noise, to be sure of its frequency or that it's real."]}, "run_times": {"this_property": ["Drawing of randomly displaced supercells: 2 s on 4 vCPUs (AMD EPYC).", "r²SCAN single point, 72 runs: from 7 s (42 atoms, 12 k-points) to 16 s (70 atoms, 6 k-points) on 16 vCPUs (AMD EPYC), summing to 12 min.", "r²SCAN single point, 18 runs: from 14 s (42 atoms, 6 k-points) to 19 s (70 atoms, 3 k-points) on 4 vCPUs (AMD EPYC), summing to 4.9 min.", "r²SCAN DFPT permittivity and Born charges with their ground state (14 atoms, 4×4×4 k-mesh, further k-points of its own for the field's response): 9 s on 16 vCPUs (AMD EPYC).", "phono3py and FourPhonon, phonon Boltzmann transport with three-phonon scattering and randomly sampled four-phonon processes, after a fit of force constants to given forces (14 atoms, 567 three-phonon q-points): 3.9 min on 16 vCPUs (AMD EPYC).", "Together these used 4.5 vCPU-hours."]}}